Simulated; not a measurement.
{"formula": "Cr5RhIr6", "space_group": "Immm", "property": "Bader charges", "method": {"name": "r²SCAN, with Bader's analysis of the density", "program": "our DFT code", "known_error": "In our tests on over 100 crystals, our DFT code's and VASP's mean charges of an element differed by 0.01 e in the median, and by about 0.3 e at most, in perchlorates, where our DFT code's match a calculation with all the electrons."}, "notes": ["Sites are numbered by element in the order of the structure's list, and are given only where an element's atoms differ by 0.05 e or more.", "A Bader charge is not an oxidation state: in a salt it's usually smaller, and in an alloy it also counts how the atoms share the space.", "Our own script averages the atoms' charges, and gives any maximum of the density on a bond between two like atoms of a non-metal or metalloid to those atoms.", "Electrons between the atoms, as in an electride, count as an atom's unless the density has a maximum there.", "The values leave out spin–orbit coupling.", "The remaining notes are on the crystal's structure and ground state.", "r²SCAN puts the magnetic metals Cr, Fe and Co too low in energy beside many of their compounds, so one that has been made can seem unstable, most of all where that element is among its competing phases.", "r²SCAN can give a metal moments that are too large, or that the real one lacks, and can choose the wrong order.", "r²SCAN's large moments on Cr made several metals' volumes over 5% too large in our tests."], "structure": {"cell": {"a": 3.815, "b": 7.501, "c": 11.449}, "sites": [["Cr", "2a", 0, 0, 0], ["Cr", "4i", 0, 0, 0.3354], ["Cr", "4j", 0.5, 0, 0.1642], ["Rh", "2d", 0.5, 0, 0.5], ["Ir", "4h", 0, 0.252, 0.5], ["Ir", "8l", 0, 0.2497, 0.1666]], "relaxed_in": "r²SCAN", "starting_structure": "a calculated one from the Alexandria database"}, "values": {"mean_charges_e": {"Cr": 0.98, "Rh": -0.14, "Ir": -0.79}, "charges_of_unlike_sites_e": {"Cr1": 0.94, "Cr2": 1.01, "Cr3": 0.96, "Ir1": -0.74, "Ir2": -0.82}, "mean_basin_volumes_Å3": {"Cr": 9.4, "Rh": 13.7, "Ir": 17.1}}, "ground_state": {"method": "r²SCAN", "program": "our DFT code", "energy_above_hull_meV_per_atom": 3, "magnetic_order": "antiferromagnetic"}, "run_times": {"this_property": ["Our DFT code, r²SCAN single point with Bader charges (24 atoms, 270 k-points, spin-polarised): 49 s on 16 vCPUs (AMD EPYC)."]}}